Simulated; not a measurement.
{"formula": "Cu3CoO6", "space_group": "Cmmm", "property": "Bader charges", "method": {"name": "r²SCAN+U (U = 2.3 eV on Co), with Bader's analysis of the density", "program": "our DFT code", "known_error": "In our tests on over 100 crystals, our DFT code's and VASP's mean charges of an element differed by 0.01 e in the median, and by about 0.3 e at most, in perchlorates, where our DFT code's match a calculation with all the electrons."}, "notes": ["Sites are numbered by element in the order of the structure's list, and are given only where an element's atoms differ by 0.05 e or more.", "A Bader charge is not an oxidation state: in a salt it's usually smaller, and in an alloy it also counts how the atoms share the space.", "Our own script averages the atoms' charges, and gives any maximum of the density on a bond between two like atoms of a non-metal or metalloid to those atoms.", "Electrons between the atoms, as in an electride, count as an atom's unless the density has a maximum there.", "The remaining notes are on the crystal's structure and ground state.", "r²SCAN+U can choose the wrong magnetic order, or give one to a crystal that really has none."], "caution": "The crystal's structure or ground state is in some doubt; see the notes after the results.", "values": {"mean_charges_e": {"Cu": 1.39, "Co": 1.56, "O": -0.95}, "charges_of_unlike_sites_e": {"Cu1": 1.26, "Cu2": 1.45}, "mean_basin_volumes_Å3": {"Cu": 8.3, "Co": 8.5, "O": 10.7}}, "structure": {"cell": {"a": 6.942, "b": 9.499, "c": 2.959}, "sites": [["Cu", "2a", 0, 0, 0], ["Cu", "4f", 0.25, 0.25, 0.5], ["Co", "2b", 0.5, 0, 0], ["O", "4j", 0, 0.365, 0.5], ["O", "8p", 0.1909, 0.1279, 0]], "relaxed_in": "r²SCAN+U (U = 2.3 eV on Co)", "starting_structure": "a calculated one from the Alexandria database"}, "ground_state": {"method": "r²SCAN+U", "program": "our DFT code", "energy_above_hull_meV_per_atom": 87, "magnetic_order": "ferrimagnetic"}, "notes_on_the_results": {"notes": ["The remaining notes are on the crystal's structure and ground state.", "One compound that might be among its lowest competing phases, Cu₅Co₁₉O₃₂ (structure by analogy, space group R3m, with 56 atoms in its primitive cell), went uncalculated, so the energy above the hull may be too low.", "The crystal comes out as a metal with its U, which suits insulators: a U favours moments, and an order of charges or orbitals that would open a gap can be missed."]}, "run_times": {"this_property": ["Our DFT code, r²SCAN+U single point with Bader charges (10 atoms, 882 k-points, spin-polarised): 43 s on 16 vCPUs (Intel Xeon)."]}}